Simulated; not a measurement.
{"formula": "C2H7NS", "space_group": "Cc", "property": "refractive index and optical absorption", "method": {"name": "r²SCAN+rVV10 by independent particles, moved to HSE06's gap, without excitons, local fields, phonons or spin–orbit coupling", "program": "dft", "known_error": "In our tests on three crystals of molecules or rare-gas atoms the refractive index was 6 to 9% too high, partly because their relaxed cells are denser than the measured ones."}, "notes": ["The onsets rest on HSE06's gap, which is too narrow in such crystals, and leave out excitons, which lower a real edge and so take back much of that error, or reverse it. In our two tests, that gap lay 0.3 and 0.4 eV above the measured edge of absorption.", "Coordinates of k are in the reciprocal axes of the conventional cell.", "The remaining notes are on the crystal's structure and ground state.", "In a crystal of molecules, the gap in r²SCAN+rVV10 was typically 35 to 45% narrower than by G₀W₀ in our tests."], "values": {"refractive_index_at_long_wavelengths": 1.71, "electronic_permittivity": 2.92, "refractive_index_at_589_nm": 1.74, "refractive_index_at_589_nm_by_polarisation": {"at 14° from a": 1.73, "along b": 1.73, "at 24° from c": 1.75}, "birefringence_at_long_wavelengths": 0.02, "birefringence_at_589_nm": 0.021, "abbe_number": 37, "onset_of_direct_absorption_at_1_per_μm_eV": 5.17, "onset_above_band_gap_eV": 0.31, "onset_of_direct_absorption_at_10_per_μm_eV": 5.75, "direct_absorption_at_589_nm_per_μm": 0, "efficiency_of_an_ideal_solar_cell_0.5_μm_thick_by_direct_absorption_percent": 0.0}, "structure": {"cell": {"a": 5.199, "b": 9.13, "c": 8.779, "beta": 100.13}, "sites": [["C", "4a", 0, 0.0039, 0], ["C", "4a", 0.2334, 0.4895, 0.8978], ["H", "4a", -0.0212, 0.3726, 0.244], ["H", "4a", 0.0829, 0.4628, 0.9661], ["H", "4a", 0.1428, 0.0354, 0.9282], ["H", "4a", 0.151, 0.2891, 0.4018], ["H", "4a", 0.2325, 0.4036, 0.8111], ["H", "4a", 0.3031, 0.3414, 0.2496], ["H", "4a", 0.4949, 0.4072, 0.5829], ["N", "4a", 0.1622, 0.3694, 0.3169], ["S", "4a", 0.0985, 0.1665, 0.6019]], "relaxed_in": "r²SCAN+rVV10", "starting_structure": "a measured one from the Crystallography Open Database"}, "ground_state": {"method": "r²SCAN+rVV10", "program": "dft", "energy_above_hull_meV_per_atom": 79, "magnetic_order": "none"}, "notes_on_the_results": {"notes": ["Every transition is moved up by 0.93 eV, which makes the least direct gap 4.91 eV, as in HSE06. The band gap in HSE06 is 4.86 eV, and without phonons nothing is absorbed between the two.", "The transition across r²SCAN+rVV10's least direct gap, at a point near k = (0, 0.89, 0), is weak: its Kane energy 2|p|²/m is 0.07 eV, as a mean over polarisations. The first transition at that point whose mean Kane energy is 1 eV or more lies 1.43 eV higher.", "Some polarisation reaches 1 per μm at 4.97 eV, and at 5.39 eV all of them do, a spread of 0.42 eV. The first polarisation lies at 26° from c and the last along b, 90° apart.", "Up to 12 eV, the mean ε₂, smoothed by 0.1 eV, has a peak of 3.8 at 9.3 eV."]}, "run_times": {"this_property": ["HSE06 single point with band energies (22 atoms, 24 k-points, bands at 2 k-points): 14 s on 16 vCPUs (AMD EPYC).", "r²SCAN+rVV10 single point with independent-particle optics (22 atoms, 81 k-points, 78 bands, k·p interpolation between the k-points): 50 s on 4 vCPUs (AMD EPYC).", "r²SCAN+rVV10 single point with independent-particle optics (22 atoms, 81 k-points, 1 k-point for the optics, 34 empty bands): 12 s on 16 vCPUs (AMD EPYC).", "Together these used 10 vCPU-minutes."]}}